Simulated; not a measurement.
{"formula": "C4H6N8S2", "space_group": "P2_1/c", "property": "point defect", "of": {"defect": "S vacancy", "site": ["S", "4e", 0.3509, 0.2102, 0.4842]}, "method": {"name": "r²SCAN+rVV10 supercell at one k-point, searched from several starting structures in PBEsol, corrected for its size, and set against HSE06's band edges", "program": "VASP 6.6.1, with our DFT code for the band edges and the permittivity, and pydefect 0.10.1 for the correction", "known_error": "Seven anion vacancies' levels were 0.6 eV from measured ones on average; formation energies were 0.5 eV off for Schottky and Frenkel pairs, nearly all in halides, and a like calculation of neutral oxygen vacancies was 0.8 eV off."}, "notes": ["Charges from +2 to −2 were calculated, in a supercell of 160 atoms whose images lie 10.3 Å apart. There, at one mean-value k-point, away from Γ, VASP relaxed 16 defect structures with PBEsol, and then, with r²SCAN+rVV10, the best at each charge that the defect held. A relaxation stops, often at its first step in the second functional, once it is predicted to gain under 4 meV more in the first or 8 meV in the second, and that gain is counted. One that runs out of steps may have up to 50 meV left. The size correction (after Kumagai and Oba) uses a static permittivity of 3.2 to 4.1 by axis. Of two sites it is on the one that is lowest at a charge of 0, by 0.00 eV in PBEsol. Its other charges were started only there, and on another site its levels may differ.", "Only the nearest neighbours are listed, so longer bonds may be left out.", "The remaining notes are on the crystal's structure and ground state.", "In a crystal of molecules, the gap in r²SCAN+rVV10 was typically 35 to 45% narrower than by G₀W₀ in our tests."], "caution": "Some of these results are doubtful; see the notes after them.", "structure": {"cell": {"a": 6.236, "b": 8.211, "c": 17.214, "beta": 99.94}, "sites": [["C", "4e", 0.07, 0.1833, 0.3277], ["C", "4e", 0.1444, 0.2085, 0.0291], ["C", "4e", 0.3225, 0.6194, 0.1656], ["C", "4e", 0.3964, 0.066, 0.1387], ["H", "4e", 0.2846, 0.6222, 0.1014], ["H", "4e", 0.3669, 0.0138, 0.1939], ["H", "4e", 0.3371, 0.4939, 0.1867], ["H", "4e", 0.4703, 0.5238, 0.6048], ["H", "4e", 0.4708, 0.6869, 0.1872], ["H", "4e", 0.4957, 0.671, 0.3499], ["N", "4e", 0.0027, 0.5654, 0.3876], ["N", "4e", 0.0097, 0.1541, 0.7306], ["N", "4e", 0.0691, 0.7152, 0.494], ["N", "4e", 0.146, 0.699, 0.1955], ["N", "4e", 0.1536, 0.6257, 0.4405], ["N", "4e", 0.1696, 0.225, 0.7815], ["N", "4e", 0.1806, 0.6995, 0.7569], ["N", "4e", 0.188, 0.117, 0.0947], ["S", "4e", 0.1821, 0.0514, 0.4037], ["S", "4e", 0.3509, 0.2102, 0.4842]], "relaxed_in": "r²SCAN+rVV10", "starting_structure": "a measured one from the Crystallography Open Database"}, "values": {"stable_charges": null, "transition_levels": null, "formation_energy_with_fermi_level_at_valence_band_top_eV": null, "formation_energy_with_fermi_level_in_mid_gap_eV": null}, "ground_state": {"method": "r²SCAN+rVV10", "program": "our DFT code", "energy_above_hull_meV_per_atom": 337, "magnetic_order": "none"}, "notes_on_the_results": {"notes": ["The band edges are HSE06's, by our DFT code, 4.6 eV apart. Aligned by the mean electrostatic potential, HSE06's valence-band top lies 0.47 eV below r²SCAN+rVV10's, and its conduction-band bottom 0.47 eV above r²SCAN+rVV10's, whose gap is 3.62 eV with the supercell's settings. Unless it is said below, a deep level stays put while those edges move, so its depth changes by that edge's shift.", "The defect's levels aren't settled, since at a charge of −2 the whole cell rearranged.", "The study goes on without counting those runs of the defect, so none of the numbers below is settled. That leaves no calculated state at a charge of −2, though one there may be stable. It may lie far lower, so any formation energy below may be far too high, and any charge beyond those that were calculated is a guess. The perfect crystal itself may gain by the distortion that one of the defect's states sets off. As the Fermi level rises through the gap, the defect's charge goes from 0 to −1. (0/−1) lies 3.39 eV above the valence-band top and 1.17 eV below the conduction-band bottom.", "At a charge of 0, one H atom nearby moves 1.4 Å towards the site, and then has 1 C at 1.09 Å, while 2 other H atoms move 0.8 to 0.9 Å, and one C and one S have formed a bond of 1.75 Å. At a charge of −1, with one unpaired electron and 77% of the atoms' spin on two S, one S atom nearby moves 1.5 Å, to lie between two empty sites, and then has 2 C at 1.74 Å.", "Formation energy, not settled: 0.38 eV with the Fermi level in mid-gap (0.38 eV at the valence-band top and −0.79 eV at the conduction-band bottom), with a chemical potential, counted from the element at 0 K, of 0.00 eV for S, in equilibrium with elemental C, elemental S and solid C₃H₆N₆. By these energies the crystal can't form from H₂ and N₂ at 1000 K and 1 bar (−0.71 eV for H and −1.03 eV for N), so, of the growths that its competing phases allow, the one that needs the least of those gases is taken, whether or not it is the best. Where the energy is below zero, the defect would form until it had moved the Fermi level. These energies put the crystal 329 meV per atom above its competing phases of other formulas, so it is taken as level with them, which narrows the chemical potentials' range or fixes them.", "At a charge of −1 the defect can capture a hole from the valence-band top, which frees 3.39 eV. Its luminescence isn't settled, since its levels aren't, so these numbers are only for information. The atoms then move, by 8.9 amu^½ Å in mass-weighted distance, and give 1.39 eV to phonons, so the emission peaks at 1.99 eV. Of that relaxation, 0.04 eV is the correction for the cell's size, mostly for the ions' polarisation beyond it. The motion and its forces are only those within the cell. By the forces that set off that motion, the phonons' mean energy is 32 meV, and so the Huang–Rhys factor is 43. That makes the band 0.50 eV wide at half its height in the cold, and 0.67 eV at 300 K. The two states' parabolas cross 0.71 eV up, which is the classical barrier to capture without light. Any error in HSE06's gap passes into these energies.", "At a charge of −2 at least one starting structure didn't settle, or rearranged the whole cell, and is left out.", "These further numbers aren't settled. A state at a charge of −2 isn't counted, since the whole cell rearranged. If it is counted, then by r²SCAN+rVV10's own states, at 0, −1 and −2, (−1/−2) lies 0.75 eV below the conduction-band bottom.", "The remaining notes are on the crystal's structure and ground state.", "Its volume ends 7% smaller and its cell's c ends 7% shorter than in the measured structure from which it began. The calculation leaves out thermal and zero-point expansion."]}, "run_times": {"this_property": ["Our DFT code, r²SCAN single point, 2 runs (80 atoms): 14 s (12 k-points) and 18 s (48 k-points) on 16 vCPUs (Intel Xeon).", "Our DFT code, r²SCAN single point with band energies, 3 runs (80 atoms): from 14 s (12 k-points, bands at 13 k-points) to 39 s (12 k-points, bands at 57 k-points) on 16 vCPUs (Intel Xeon), summing to 77 s.", "Our DFT code, HSE06 single point with band energies (80 atoms, 9 k-points, bands at 1 k-point): 3.0 min on 32 vCPUs (Intel Xeon).", "Our DFT code, r²SCAN DFPT Γ-point phonons, permittivity and Born charges with their ground state (80 atoms, 12 k-points, further k-points of its own for the field's response): 11 min on 16 vCPUs (Intel Xeon).", "pydefect, finite-size charge corrections, 19 runs: 2 to 4 s each on 4 vCPUs (AMD EPYC), summing to 46 s.", "Its runs, timed or not, include those on the perfect crystal, and any on an element, but not those behind its hull of competing phases."]}}